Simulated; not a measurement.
{"formula": "RbBiSeS", "space_group": "R3m", "property": "relaxed structure and formation energy", "method": {"name": "r²SCAN+rVV10", "program": "dft"}, "notes": ["A learned potential took the relaxation's first steps, and DFT finished it. No distortion of lower symmetry was looked for, except any that an order of spins or orbitals brings, so the crystal may be unstable against one.", "The values with spin–orbit coupling rest on a further run, with no atom moved. All the others leave it out. In our tests on four compounds of Pb, formation energies lay 0.12 eV per atom below measured enthalpies on average without the coupling, and 0.03 below with it.", "The hull is built from a list of measured and predicted phases of these elements, in the same method. Most of those were relaxed by a learned potential and then loosely by DFT, which in a few left the potential's cell as it was.", "Without spin–orbit coupling, which lowers free atoms of Tl, Pb, Bi and Po, the cohesive energy is too high.", "The formation energy is relative to bcc Rb, rhombohedral Bi, trigonal Se and orthorhombic S₈.", "Our list of phases has no other structure of this formula, so none was compared.", "Without spin–orbit coupling, the gap in r²SCAN+rVV10 of a compound of Pb, Bi or Po can be far wider than the real one, as it is in PbTe and Bi₂Te₃.", "With spin–orbit coupling a gap in r²SCAN+rVV10 is usually too narrow, so it needn't be nearer the real one than the gap without."], "structure": {"cell": {"a": 4.181, "c": 23.81}, "sites": [["Rb", "3a", 0, 0, 0], ["Bi", "3a", 0, 0, 0.1622], ["Se", "3a", 0, 0, 0.5661], ["S", "3a", 0, 0, 0.7637]], "relaxed_in": "r²SCAN+rVV10", "before_relaxation": {"source": "a calculated one from the Alexandria database", "space_group": "R3m", "cell": {"a": 4.245, "c": 24.101}, "sites": [["Rb", "3a", 0, 0, 0], ["Bi", "3a", 0, 0, 0.1622], ["Se", "3a", 0, 0, 0.5653], ["S", "3a", 0, 0, 0.7646]]}}, "values": {"formation_energy_eV_per_atom": -0.904, "energy_above_hull_meV_per_atom": 22, "cohesive_energy_eV_per_atom": 3.19, "band_gap_eV": 1.55, "gap_is_direct": false, "least_direct_gap_eV": 1.89, "density_g_per_cm3": 5.6, "volume_Å3_per_atom": 30.04, "magnetic_order": "none", "formation_energy_with_spin_orbit_eV_per_atom": -0.822, "band_gap_with_spin_orbit_eV": 1.04, "least_direct_gap_with_spin_orbit_eV": 1.39, "dimensions_of_bonding": 3, "is_polar": true, "nearest_neighbours_Å": {"Bi–S": 2.87, "Bi–Se": 2.94, "Rb–S": 3.34}, "neighbours": {"Rb": "3 S at 3.34 Å and 3 Se at 3.40 Å [RbS₃Se₃ trigonal prism]", "Bi": "3 S at 2.87 Å and 3 Se at 2.94 Å [BiS₃Se₃ octahedron]", "Se": "3 Bi at 2.94 Å and 3 Rb at 3.40 Å", "S": "3 Bi at 2.87 Å and 3 Rb at 3.34 Å"}, "shortest_distances_of_other_pairs_Å": {"Rb–Bi": 3.86}, "lowest_mixture_of_other_formulas": [{"formula": "RbBiS2", "space_group": "R-3m", "share_of_atoms": 0.5, "formation_energy_eV_per_atom": -0.934, "structure_is_from": "the Materials Project"}, {"formula": "RbBiSe2", "space_group": "R-3m", "share_of_atoms": 0.5, "formation_energy_eV_per_atom": -0.917, "structure_is_by_analogy": true}], "energy_above_that_mixture_meV_per_atom": 22}, "notes_on_the_results": {"notes": ["Through its 3 Se and 3 S, Bi shares edges with 6 Bi. That count leaves out Rb.", "No moments survive from a start with parallel spins.", "The band gap is indirect, from a point near k = (0.11, 0.11, 1.44) to the zone-boundary point k = (0, 0, 1.5). The least direct gap lies at the zone-boundary point k = (0, 0, 1.5). Here k is in the reciprocal axes of the conventional cell."], "on_the_method": {"known_error": "On compounds with a large volume per atom in our tests, it missed measured formation enthalpies by 0.06 eV per atom and volumes by 1.7% on average. Its competing phases and elements may have used any of our builds. Put on one zero, their energies agreed within 0.13 meV per atom in nine of ten, but about one magnetic run in fifty ended in another state."}}, "run_times": {"relaxation_and_ground_state": ["The learned potential PET-MAD, first guess at the structure, which DFT may not use (4 atoms): 19 s on 4 vCPUs (AMD EPYC).", "r²SCAN+rVV10 single point, 3 runs (4 atoms): from 5 s (50 k-points) to 11 s (392 k-points) on 4 vCPUs (Intel Xeon), summing to 25 s.", "r²SCAN+rVV10 relaxation (4 atoms, 100 k-points, 6 steps): 12 s on 4 vCPUs (Intel Xeon).", "r²SCAN+rVV10 single point with band energies, 3 runs (4 atoms, 100 k-points): from 7 s (bands at 15 k-points) to 11 s (bands at 69 k-points) on 4 vCPUs (Intel Xeon), summing to 28 s.", "r²SCAN+rVV10+SOC single point with band energies (4 atoms, 50 k-points, bands at 11 k-points): 10 s on 4 vCPUs (Intel Xeon).", "r²SCAN+rVV10+SOC single point with band energies (4 atoms, 50 k-points, with a search for the band edges over many further k-points): 13 s on 16 vCPUs (Intel Xeon).", "Together these used 9.7 vCPU-minutes."]}}